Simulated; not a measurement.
{"formula": "CsHgMoCl6", "space_group": "P312", "property": "band gap", "method": {"name": "HSE06, without phonons or spin–orbit coupling", "program": "dft", "known_error": "In our one test on a magnet of a 4d or 5d metal HSE06's gap was about 2 eV wider than the measured one, and in 44 magnetic insulators of 3d metals it missed by 0.7 eV on average."}, "notes": ["Whether the gap is direct is judged in the zone of the magnetic cell, which is twice as large as the crystal's primitive cell and folds its bands.", "Excitations within a partly filled d shell can absorb light far below this gap.", "Spin–orbit coupling, which is left out, may change this gap.", "An atomic sphere holds only a third to three quarters of a 4d or 5d ion's spin.", "The remaining notes are on the crystal's structure and ground state.", "r²SCAN+U+rVV10 can choose the wrong magnetic order, or give one to a crystal that really has none."], "caution": "The crystal's structure or ground state is in some doubt; see the notes after the results.", "structure": {"cell": {"a": 6.667, "c": 7.716}, "sites": [["Cs", "1a", 0, 0, 0], ["Hg", "1d", "1/3", "2/3", 0.5], ["Mo", "1f", "2/3", "1/3", 0.5], ["Cl", "6l", 0.3747, 0.0237, 0.6871]], "relaxed_in": "r²SCAN+U+rVV10 (U = 2.7 eV on Mo)", "starting_structure": "a calculated one from the Alexandria database"}, "values": {"band_gap_eV": 2.98, "gap_type": "indirect, but nearly direct", "least_direct_gap_eV": 3.0, "band_gap_with_spin_orbit_eV": null, "sizes_of_the_largest_moments_within_atomic_spheres_μB": {"Mo": 2.1}}, "ground_state": {"method": "r²SCAN+U+rVV10", "program": "dft", "energy_above_hull_meV_per_atom": 46, "band_gap_eV": 2.96, "band_gap_with_spin_orbit_eV": 2.95, "magnetic_order": "antiferromagnetic"}, "notes_on_the_results": {"notes": ["HSE06 with spin–orbit coupling isn't set up here for magnets. The change that the coupling makes in r²SCAN+U+rVV10 would leave a gap of 2.97 eV, but what it does to this partly filled shell there needn't hold in HSE06.", "The remaining notes are on the crystal's structure and ground state.", "The gap in r²SCAN+U+rVV10 may be too narrow, but a U on Mo or W can also open a gap in a crystal that is really a metal."]}, "run_times": {"this_property": ["HSE06 single point with band energies (18 atoms, 12 k-points, bands at 8 k-points, spin-polarised): 3.4 min on 16 vCPUs (Intel Xeon).", "PBEsol+U single point (18 atoms, 6 k-points, spin-polarised): 19 s on 4 vCPUs (Intel Xeon).", "HSE06 single point (18 atoms, 12 k-points, spin-polarised): 45 s on 16 vCPUs (Intel Xeon).", "Together these used 67 vCPU-minutes."]}}